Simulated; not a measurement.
{"formula": "WMn8Ru3", "space_group": "P3m1", "property": "Bader charges", "method": {"name": "r²SCAN, with Bader's analysis of the density", "program": "our DFT code", "known_error": "In our tests on over 100 crystals, our DFT code's and VASP's mean charges of an element differed by 0.01 e in the median, and by about 0.3 e at most, in perchlorates, where our DFT code's match a calculation with all the electrons."}, "notes": ["Sites are numbered by element in the order of the structure's list, and are given only where an element's atoms differ by 0.05 e or more.", "A range is over the atoms of one site, which the magnetic order or its distortion makes unlike.", "A Bader charge is not an oxidation state: in a salt it's usually smaller, and in an alloy it also counts how the atoms share the space.", "Our own script averages the atoms' charges, and gives any maximum of the density on a bond between two like atoms of a non-metal or metalloid to those atoms.", "Electrons between the atoms, as in an electride, count as an atom's unless the density has a maximum there.", "The values leave out spin–orbit coupling.", "The remaining notes are on the crystal's structure and ground state.", "A non-collinear magnetic order, of which none was calculated, may be lower.", "r²SCAN can give a metal moments that are too large, or that the real one lacks, and can choose the wrong order."], "caution": "The crystal's structure or ground state is in some doubt; see the notes after the results.", "structure": {"cell": {"a": 4.783, "c": 7.766}, "sites": [["W", "1a", 0, 0, 0], ["Mn", "1b", "1/3", "2/3", 0.0696], ["Mn", "1b", "1/3", "2/3", 0.5704], ["Mn", "3d", 0.1598, 0.8402, 0.321], ["Mn", "3d", 0.5075, 0.4925, 0.8174], ["Ru", "1a", 0, 0, 0.6454], ["Ru", "1c", "2/3", "1/3", 0.1357], ["Ru", "1c", "2/3", "1/3", 0.4989]], "relaxed_in": "r²SCAN", "starting_structure": "a calculated one from the Alexandria database"}, "values": {"mean_charges_e": {"W": 0.26, "Mn": 0.17, "Ru": -0.54}, "charges_of_unlike_sites_e": {"Mn1": 0.1, "Mn2": 0.21, "Mn3": {"from": 0.17, "to": 0.26}, "Mn4": {"from": 0.13, "to": 0.21}, "Ru1": -0.55, "Ru2": -0.58, "Ru3": -0.51}, "mean_basin_volumes_Å3": {"W": 16.4, "Mn": 10.8, "Ru": 16.9}}, "ground_state": {"method": "r²SCAN", "program": "our DFT code", "energy_above_hull_meV_per_atom": 227, "magnetic_order": "antiferromagnetic"}, "notes_on_the_results": {"notes": ["The remaining notes are on the crystal's structure and ground state.", "In its magnetic order, a distortion strains the crystal by up to 0.8% and shifts atoms by up to 0.08 Å, which is averaged out in the structure that is given."]}, "run_times": {"this_property": ["Our DFT code, r²SCAN single point with Bader charges (24 atoms, 288 k-points, spin-polarised): 11 min on 16 vCPUs (AMD EPYC)."]}}